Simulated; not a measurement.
{"formula": "LaZn3As3", "space_group": "Pnma", "property": "large polarons", "method": {"name": "r²SCAN, by Fröhlich's model and Feynman's solution of it, from the band masses, the Born charges and the vibrations at Γ", "program": "dft", "known_error": "In our tests on six simple semiconductors and halides, the electrons' coupling lay within 20% of the value that follows from measurements in five (listed by Devreese, arXiv:cond-mat/0004497) and was half of it in CuCl (whose measured phonon we took from memory), and holes, edges of d or f bands and compounds of Pb, Bi or Po weren't tested."}, "notes": ["Spin–orbit coupling is left out. Where an edge is made of the levels of As, other than s levels, it can change that carrier's mass severalfold, and the other values change with the mass.", "Masses are in electron masses, at the polar phonons' energy from each band edge, and α is the Fröhlich coupling. The model leaves out short-range forces, which can trap a carrier whatever its α.", "Here k is in the reciprocal vectors of the cell that is given."], "caution": "Some of these results are doubtful; see the notes after them.", "structure": {"cell": {"a": 12.613, "b": 4.1, "c": 11.563}, "sites": [["La", "4c", 0.1622, 0.25, 0.0602], ["Zn", "4c", 0.0511, 0.25, 0.7655], ["Zn", "4c", 0.2211, 0.25, 0.3485], ["Zn", "4c", 0.4339, 0.25, 0.9643], ["As", "4c", 0.138, 0.25, 0.5664], ["As", "4c", 0.3543, 0.25, 0.7634], ["As", "4c", 0.4139, 0.25, 0.382]], "relaxed_in": "r²SCAN", "starting_structure": "a measured one from the Crystallography Open Database"}, "values": {"electron_frohlich_coupling": 0.502, "electron_polaron_binding_meV": 11, "electron_polaron_mass_m_e": 0.36, "hole_frohlich_coupling": 0.567, "hole_polaron_binding_meV": 12, "hole_polaron_mass_m_e": 0.5, "mean_longitudinal_polar_phonon_meV": 22}, "ground_state": {"method": "r²SCAN", "program": "dft", "energy_above_hull_meV_per_atom": 0, "magnetic_order": "none"}, "notes_on_the_results": {"notes": ["ε∞ is 15.34 and ε₀ is 30.7, and 1/ε∞ − 1/ε₀, as a mean over directions, is 0.0324. The longitudinal polar modes that screen most lie between 13 and 30 meV.", "Electrons, at a point near k = (0.44, 0, 0): the conductivity mass is 0.33, and α uses ⟨√m⟩² = 0.37, over 2 bands. Summed over the polar modes, α is 0.50, and with a mean phonon of 22 meV the length √(ħ/2mω) is 22.0 Å. The polaron is bound by 10.9 meV, and its mass is 0.36. By direction and band, the masses run from about 0.24 to 1.0 or more, so one mass stands for them only roughly.", "Holes, at Γ: the conductivity mass is 0.44, and α uses ⟨√m⟩² = 0.48. Summed over the polar modes, α is 0.57, and with a mean phonon of 22 meV the length √(ħ/2mω) is 19.1 Å. The polaron is bound by 12.4 meV, and its mass is 0.50. With the band's anisotropy, the coupling adds to the polaron's mass, to first order, as α = 0.74 would in a round band. By direction and band, the masses run from about 0.14 to 1.0 or more, so one mass stands for them only roughly.", "Each band within 0.12 eV of an edge is calculated out to 0.4 Å⁻¹ from it, and interpolated smoothly between the calculated directions. The conductivity mass is from the carriers' mean squared speed in those bands, by Boltzmann's weights. Their kT is set to two fifths of the phonons' energy, so that a parabolic band's current would be carried at that energy.", "For the coupling and the range of masses, a band is taken as a parabola in each direction, which understates α and the polaron's mass where it flattens further out. Where it doesn't reach the phonons' energy, the parabola is fitted where it comes nearest to that, and is rough. In the coupling, a split-off band counts by its Boltzmann factor at 300 K, or is left out if it's over 0.04 eV away and flat in some direction. A polaron's mass is the conductivity mass times the factor that Feynman's whole solution gives for the ellipsoid that best fits its band.", "With so narrow a calculated gap, ε∞ and a light band's mass can be far off, and the polarons' values with them.", "The remaining notes are on the crystal's structure and ground state.", "In r²SCAN, a gap as narrow as this crystal's is often half the real one, or less."]}, "run_times": {"this_property": ["r²SCAN DFPT Γ-point phonons, permittivity and Born charges with their ground state (28 atoms, 84 k-points, 336-point k-mesh for the density and further k-points of its own for the field's response): 8.5 min on 16 vCPUs (AMD EPYC).", "r²SCAN single point with band energies, 2 runs (28 atoms, 40 k-points): 26 s (bands at 56 k-points) and 53 s (bands at 99 k-points) on 16 vCPUs (AMD EPYC).", "r²SCAN single point with band energies (28 atoms, 40 k-points, bands at 1 k-point): 31 s on 4 vCPUs (AMD EPYC).", "Together these used 2.7 vCPU-hours."]}}